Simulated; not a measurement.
{"formula": "Ag2IrO5", "space_group": "C2/c", "property": "band gap", "method": {"name": "HSE06, without phonons or spin–orbit coupling, but for the values that name the coupling", "program": "dft", "known_error": "In our tests HSE06 closed several narrow gaps, of up to 0.3 eV, and an optical one of 0.75 eV. A zero can also be false where the real crystal has a lower symmetry."}, "notes": ["The calculation keeps the crystal's symmetry, so it could miss a gap that needs orbitals or charges to order, or atoms to pair."], "caution": "The crystal's structure or ground state is in some doubt; see the notes after the results.", "values": {"band_gap_eV": 0.0, "band_gap_with_spin_orbit_eV": 0.0}, "structure": {"cell": {"a": 10.816, "b": 5.222, "c": 7.288, "beta": 109.47}, "sites": [["Ag", "8f", 0.1473, 0.4922, 0.317], ["Ir", "4a", 0, 0, 0], ["O", "4e", 0, 0.1002, 0.25], ["O", "8f", 0.1243, 0.27, 0.04], ["O", "8f", 0.1405, 0.2345, 0.5901]], "relaxed_in": "r²SCAN", "starting_structure": "a calculated one from the Alexandria database"}, "ground_state": {"method": "r²SCAN", "program": "dft", "energy_above_hull_meV_per_atom": 69, "band_gap_eV": 0.0, "band_gap_with_spin_orbit_eV": 0.0, "magnetic_order": "none"}, "notes_on_the_results": {"notes": ["When HSE06 is made self-consistent with spin–orbit coupling, there is still no gap.", "The remaining notes are on the crystal's structure and ground state.", "By the formula's charges, there are holes on its Ag or its anions, which r²SCAN may spread too far. So the real crystal may have moments or a gap, as most other salts with such holes do in our calculations."]}, "run_times": {"this_property": ["HSE06 single point with band energies (16 atoms, 100 k-points, bands at 10 k-points): 1.7 min on 16 vCPUs (Intel Xeon).", "HSE06 single point (16 atoms, 100 k-points): 47 s on 16 vCPUs (Intel Xeon).", "r²SCAN+SOC single point with band energies (16 atoms, 162 k-points, with a search for the band edges over many further k-points): 25 s on 16 vCPUs (AMD EPYC).", "HSE06+SOC single point with band energies (16 atoms, 100 k-points, bands at 4 k-points): 9.2 min on 32 vCPUs (Intel Xeon).", "Together these used 5.7 vCPU-hours."]}}